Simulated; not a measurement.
{"formula": "Gd2Fe17N3", "space_group": "R-3m", "property": "Bader charges", "method": {"name": "r²SCAN, with Bader's analysis of the density", "program": "our DFT code", "known_error": "In our tests on over 100 crystals, our DFT code's and VASP's mean charges of an element differed by 0.01 e in the median, and by about 0.3 e at most, in perchlorates, where our DFT code's match a calculation with all the electrons."}, "notes": ["Sites are numbered by element in the order of the structure's list, and are given only where an element's atoms differ by 0.05 e or more.", "A Bader charge is not an oxidation state: in a salt it's usually smaller, and in an alloy it also counts how the atoms share the space.", "Our own script averages the atoms' charges, and gives any maximum of the density on a bond between two like atoms of a non-metal or metalloid to those atoms.", "Electrons between the atoms, as in an electride, count as an atom's unless the density has a maximum there.", "The remaining notes are on the crystal's structure and ground state.", "r²SCAN can give a metal moments that are too large, or that the real one lacks, and can choose the wrong order.", "r²SCAN puts the magnetic metals Cr, Fe and Co too low in energy beside many of their compounds, so this crystal's energy above the hull may be too high."], "values": {"mean_charges_e": {"Gd": 1.64, "Fe": 0.07, "N": -1.51}, "charges_of_unlike_sites_e": {"Fe1": 0.08, "Fe2": -0.13, "Fe3": 0.14, "Fe4": 0.1}, "mean_basin_volumes_Å3": {"Gd": 16.2, "Fe": 12.6, "N": 10.1}}, "structure": {"cell": {"a": 8.72, "c": 12.59}, "sites": [["Gd", "6c", 0, 0, 0.3416], ["Fe", "6c", 0, 0, 0.0956], ["Fe", "9d", 0.5, 0, 0.5], ["Fe", "18f", 0.2827, 0, 0], ["Fe", "18h", 0.1621, 0.8379, 0.1799], ["N", "9e", 0.5, 0, 0]], "relaxed_in": "r²SCAN", "starting_structure": "a calculated one from the Open Quantum Materials Database"}, "ground_state": {"method": "r²SCAN", "program": "our DFT code", "energy_above_hull_meV_per_atom": 92, "magnetic_order": "ferrimagnetic"}, "run_times": {"this_property": ["Our DFT code, r²SCAN single point with Bader charges (22 atoms, 400 k-points, spin-polarised): 2.2 min on 16 vCPUs (AMD EPYC)."]}}